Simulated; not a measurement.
{"property": "formation energy and charge levels of a defect in a 2D semiconductor or insulator", "host": "monolayer MoTe₂ (2H)", "formula": "MoTe2", "defect": "Sn on a site of Mo beside O on a site of Te", "symbol": "Sn_Mo–O_Te", "series": ["Atoms on a site of Mo, beside O on a site of Te, in monolayer MoTe₂, with what is put in changing", "Monolayers with Sn on the site of a cation beside O on the site of an anion, with the host changing"], "method": "Plane-wave PAW DFT in our DFT code, on a free-standing monolayer that repeats only in its plane, with no symmetry and no vibrations. r²SCAN+rVV10 made 89 rough relaxations in a cell of 36 sites at one k-point, from different sites, remade bonds, random moves and net spins, and from the lowest neutral shapes among 120 relaxations in a learned potential. The search had no starts from the learned potential PET-MAD. In 3,051 other cases its starts gave a neutral form over 0.1 eV (4% of a typical gap) below the other first starts' in 1.0%, and such a form of another defect in 2.4%. That test covered only neutral states. r²SCAN+rVV10 relaxed the lowest few at each charge in the main cell of 108 sites at Γ, and HSE06, which has no dispersion here, relaxed the lowest few of those, and each charge's shape at the next. r²SCAN+rVV10 also tried HSE06's lowest. rev-vdW-DF2 relaxed only r²SCAN+rVV10's lowest, or failing that HSE06's. Each of these three functionals has its own lattice, which is held. Forces were brought under 0.025 eV/Å. The charges from −2 to +2 were tried. The screened hybrid is a single point on HSE06's structure. It is r²SCAN with a share of exact exchange that follows the sheet's calculated screening, from 5% at short range to 100% at long range. Spin–orbit coupling is only in the values that name it, which are single points with any moment along the normal. Each listed charge's lowest state in the main cell was tested by our DFT code's search for lower electronic states. A charged cell is corrected to a lone defect by our own form of the dielectric-slab correction (after Komsa and others, Phys. Rev. X 4, 031044), with r²SCAN+rVV10's static polarisabilities and the far atoms' potentials.", "lab_check_and_known_error": "This kind missed its lab check for levels, sites and ionisation energies, and passed it for the type of doping. The levels were measured by tunnelling in Mo and W dichalcogenides on substrates, while these sheets are free, and are themselves uncertain by 0.1 to 0.35 eV. With spin–orbit shifts added, HSE06's one-electron levels missed 21 measured depths by 0.30 eV on average (14% of the gap, against a mark of 10%), mostly by being shallower, and ordered 87% of clearly different pairs rightly. Its charge transition levels missed 12 by 0.29 eV (15%), the screened hybrid's by 0.27 (14%), and both ordered only 55% rightly. HSE06 had the measured type of doping in 24 of 26 cases, and the site, shape or spin in 10 of 14, some of them measured on thicker crystals, and two hosts' ionisation energies missed by 3% on average. Before doubtful measurements were set aside those were 25 of 29, 10 of 15 and, for three hosts, 6%. No formation energy was checked against a measurement. In r²SCAN+rVV10, and mostly in Mo and W dichalcogenides, a cell about twice as large moved formation energies and levels by 0.02 eV on average (under 1% of the mean energy or gap), though a shallow carrier's can move by 0.2. In that functional VASP repeated 49 formation energies to 0.02 eV on average (0.7% of their mean size), and 99 levels to under 0.01 eV (0.3% of the gap). In 59 cases from across this kind, a search with three times the starts found an HSE06 state that was over 0.1 eV lower (4% of a typical gap) at 10 of 195 charges, by up to 0.85 eV, though at none in a Mo or W dichalcogenide.", "definitions": "A defect counts as named while its guests stay near their sites and no other atom leaves its own by most of a bond. Other defects of the same atoms, such as swaps, weren't searched in full. Charge transition levels are thermodynamic, between the lowest shapes and spins found at each charge, and include the weakly screened energy of charging a sheet in vacuum. Of the band gaps, only the screened hybrid's and G₀W₀'s have that energy too, so a level just beyond another method's edge (a negative depth) can be inside a free sheet's gap. The screened hybrid's depths can be a few tenths of an eV too large, as its gap is mostly wider than G₀W₀'s and lacks spin–orbit coupling. A substrate or a dielectric would narrow the gap, and make donors and acceptors shallower. A carrier spreads over the cell if its mean weight on the outer half of the atoms is over 60% of that on all. A charge that is only such a carrier isn't counted, and a method that doesn't hold a charge has no value for its levels. A defect that is positive at mid-gap acts as a donor, and one that is negative as an acceptor, while a neutral one may still be a deep trap. There two charges are given where a level lies within 0.1 eV, and a neutral defect's spread carrier counts as given up. The screening length is 2π times the in-plane polarisability. One-electron levels are Kohn–Sham eigenvalues above that method's valence band, aligned by the far atoms with no charge correction. They're among the ten bands on either side of the last filled one, less those that spread over the cell. Without spin or spin–orbit coupling each holds two electrons. HSE06's solid reservoirs have r²SCAN+rVV10's cells, which are scaled to its own minimum unless they hold layers, chains or molecules. In a limit that is rich in one of the host's elements, the monolayer sets the other's, and no further compound is considered. A method in which the monolayer is unstable against its elements has no such limits. Heights count from the bent sheet, and nearest atoms are in Å from the defect's middle, with z along the normal. Moments are Hirshfeld's. A small v is a vacancy.", "notes": ["Sn_Mo–O_Te(+1) has another spin within 0.05 eV in HSE06, so its spin is undecided.", "Sn_Mo–O_Te(+1) has opposed moments in HSE06, which favours them, so it may be a broken-symmetry stand-in for the true spin state. Its largest moment is 0.7 μB there, and 0.6 in r²SCAN+rVV10.", "Sn_Mo–O_Te(0) has another spin within 0.05 eV in HSE06, so its spin is undecided.", "Sn_Mo–O_Te(0) has opposed moments in HSE06, which favours them, so it may be a broken-symmetry stand-in for the true spin state. Its largest moment is 0.7 μB there, and 0.6 in r²SCAN+rVV10.", "Sn_Mo–O_Te(-1) has opposed moments in HSE06, which favours them, so it may be a broken-symmetry stand-in for the true spin state. Its largest moment is 0.7 μB there, and 0.6 in r²SCAN+rVV10.", "Sn_Mo–O_Te(-2) has opposed moments in HSE06, which favours them, so it may be a broken-symmetry stand-in for the true spin state. Its largest moment is 0.8 μB there, and 0.6 in r²SCAN+rVV10.", "In HSE06 the level to the charge +2 lies well inside the valence band, and isn't listed.", "In HSE06 and the screened hybrid the charge -2 is stable over less than 0.15 eV, which is within the method's error."], "host_values": {"lattice_constants_Å": {"HSE06": [3.512], "r²SCAN+rVV10": [3.54], "rev-vdW-DF2": [3.538]}, "bonds_in_HSE06_Å": {"Mo–Te": [2.7]}, "band_gap_eV": {"HSE06": 1.57, "screened hybrid": 1.9, "r²SCAN+rVV10": 1.17, "rev-vdW-DF2": 1.11, "r²SCAN+rVV10 with spin–orbit coupling": 1.04, "G₀W₀ from r²SCAN, on HSE06's structure": 1.67}, "valence_band_from_the_vacuum_eV": {"HSE06": -5.22, "screened hybrid": -5.4, "r²SCAN+rVV10": -5.08, "rev-vdW-DF2": -5.08, "r²SCAN+rVV10 with spin–orbit coupling": -4.95}, "static_screening_length_in_r²SCAN+rVV10_Å": 67.6, "carriers_trapped_by_the_perfect_sheet": {"about": "In the same cells and methods, the sheet with no defect was searched for a pair of holes or of electrons that traps itself, from joined atoms and broken bonds, and in HSE06 for a single carrier, from a few distortions. A positive depth means that they are lower trapped than in the band, and a negative one that the state is metastable. No barrier to trapping was calculated, and none of this was checked against a measurement.", "states": [{"carriers": "an electron", "structure_in_HSE06": "No bond is made or broken. The largest moment is 0.78 μB, on Mo.", "transition": "(0/-1)", "below_the_conduction_band_eV": {"HSE06": -0.06, "screened hybrid": 0.02}}, {"carriers": "two electrons", "structure_in_HSE06": "No bond is made or broken. The largest moment is 0.80 μB, on Mo.", "transition": "(0/-2)", "below_the_conduction_band_eV": {"HSE06": -0.33, "screened hybrid": -0.24}}]}, "formation_energy_eV_per_formula_unit": {"HSE06": -1.0, "r²SCAN+rVV10": -0.66, "rev-vdW-DF2": -0.53}}, "formation_energy_when_neutral_eV": {"from α-Sn, O₂ gas, bcc Mo and solid Te (P3_121)": {"HSE06": 1.68, "r²SCAN+rVV10": 0.98, "rev-vdW-DF2": 0.89}, "on the two limits": "They are lower bounds, since a guest's own compounds with the host's elements may form first, which can raise them by several eV.", "Mo-rich, with Sn from α-Sn and O from O₂ gas": {"HSE06": 1.18, "r²SCAN+rVV10": 0.65, "rev-vdW-DF2": 0.63}, "Te-rich, with Sn from α-Sn and O from O₂ gas": {"HSE06": 0.68, "r²SCAN+rVV10": 0.32, "rev-vdW-DF2": 0.36}}, "energy_to_part_it_into_its_two_neutral_defects_eV": {"HSE06": 0.25, "r²SCAN+rVV10": 0.26, "rev-vdW-DF2": 0.26}, "charge_with_the_Fermi_level_at_mid_gap": {"HSE06": "0 or -1", "screened hybrid": "0 or -1", "r²SCAN+rVV10": "0 or -1", "rev-vdW-DF2": "0 or -1"}, "charges_stable_within_the_gap": {"HSE06": [1, 0, -1, -2], "screened hybrid": [1, 0, -1, -2]}, "charge_transition_levels": [{"transition": "(+1/0)", "from_the_vacuum_eV": {"HSE06": -5.04, "screened hybrid": -5.02, "r²SCAN+rVV10": -5.09, "rev-vdW-DF2": -5.17, "r²SCAN+rVV10 with spin–orbit coupling": -5.06}, "above_the_valence_band_eV": {"HSE06": 0.18, "screened hybrid": 0.38, "r²SCAN+rVV10": -0.02, "rev-vdW-DF2": -0.09, "r²SCAN+rVV10 with spin–orbit coupling": -0.12}, "below_the_conduction_band_eV": {"HSE06": 1.39, "screened hybrid": 1.52, "r²SCAN+rVV10": 1.19, "rev-vdW-DF2": 1.2, "r²SCAN+rVV10 with spin–orbit coupling": 1.15}}, {"transition": "(0/-1)", "from_the_vacuum_eV": {"HSE06": -4.48, "screened hybrid": -4.41, "r²SCAN+rVV10": -4.45, "rev-vdW-DF2": -4.5, "r²SCAN+rVV10 with spin–orbit coupling": -4.42}, "above_the_valence_band_eV": {"HSE06": 0.73, "screened hybrid": 0.99, "r²SCAN+rVV10": 0.63, "rev-vdW-DF2": 0.58, "r²SCAN+rVV10 with spin–orbit coupling": 0.52}, "below_the_conduction_band_eV": {"HSE06": 0.84, "screened hybrid": 0.91, "r²SCAN+rVV10": 0.55, "rev-vdW-DF2": 0.53, "r²SCAN+rVV10 with spin–orbit coupling": 0.52}}, {"transition": "(-1/-2)", "from_the_vacuum_eV": {"HSE06": -3.76, "screened hybrid": -3.71, "r²SCAN+rVV10": -3.74, "rev-vdW-DF2": -3.84, "r²SCAN+rVV10 with spin–orbit coupling": -3.72}, "above_the_valence_band_eV": {"HSE06": 1.46, "screened hybrid": 1.69, "r²SCAN+rVV10": 1.34, "rev-vdW-DF2": 1.24, "r²SCAN+rVV10 with spin–orbit coupling": 1.23}, "below_the_conduction_band_eV": {"HSE06": 0.11, "screened hybrid": 0.21, "r²SCAN+rVV10": -0.16, "rev-vdW-DF2": -0.14, "r²SCAN+rVV10 with spin–orbit coupling": -0.19}, "notes_on_the_results": {"caution": ["In HSE06 and the screened hybrid the perfect sheet's own level for trapped electrons is deeper than this one or within 0.2 eV of it, so in this step the defect holds them little better, if at all."]}}], "agreement_of_the_methods": "HSE06, r²SCAN+rVV10 and rev-vdW-DF2 agree on the sign of the formation energy from the elements, and span 0.79 eV, or 47% of the largest. HSE06, screened hybrid, r²SCAN+rVV10 and rev-vdW-DF2 agree on its charge at mid-gap, though a level lies close to there. From the vacuum, the 4 functionals' (+1/0) levels span 0.15 eV, or 10% of HSE06's gap. From the vacuum, the 4 functionals' (0/-1) levels span 0.09 eV, or 6% of HSE06's gap. From the vacuum, the 4 functionals' (-1/-2) levels span 0.13 eV, or 8% of HSE06's gap.", "states": [{"charge": 1, "method": "HSE06", "net_spin_μB": 1, "structure": "One Sn lies 0.06 Å along the normal and 0.20 Å sideways from a site of Mo, with 1 O at 2.19 Å, 5 Te at 2.91 (×4) and 2.95 Å and 2 Mo at 3.36 Å. One O lies 0.95 Å inwards and 0.18 Å sideways from a site of Te, with 2 Mo at 2.06 Å and 1 Sn at 2.19 Å. The two sites are 2.70 Å apart. The Sn and the O are 2.20 Å apart.", "largest_moments_μB": ["Mo 0.66", "Mo 0.66", "Mo -0.45", "Mo -0.45", "Mo 0.42", "Mo 0.41", "Mo -0.25"], "Bader_charges_e": ["Sn +1.12", "O -1.18"], "one_electron_levels_in_the_gap_eV": {"HSE06": ["0.71: up, empty, 63% on Mo, 32% on Te", "1.04: up, empty, 72% on Mo, 27% on Te", "1.29: up, empty, 46% on Te, 42% on Mo, 7% on Sn, 5% on O", "1.45: up, empty, 53% on Mo, 43% on Te", "0.86: down, empty, 66% on Mo, 28% on Te, 5% on Sn", "0.89: down, empty, 67% on Mo, 29% on Te", "1.37: down, empty, 54% on Te, 32% on Mo, 9% on Sn", "1.42: down, empty, 70% on Mo, 28% on Te"], "r²SCAN+rVV10 with spin–orbit coupling": ["0.23: empty", "0.36: empty", "0.41: empty", "0.63: empty", "0.85: empty", "0.89: empty", "0.94: empty", "1.01: empty"]}, "charge_correction_eV": 0.63, "nearest_atoms": ["Sn 0.00 -1.01 -0.15", "O 0.00 1.01 0.72", "Mo 1.59 1.95 -0.18", "Mo -1.59 1.95 -0.18", "Te 1.88 -2.24 1.69", "Te -1.89 -2.24 1.69", "Te 1.95 -2.34 -1.85", "Te -1.95 -2.34 -1.85", "Te 0.00 1.07 -2.25", "Te 3.37 0.86 1.65", "Te -3.37 0.86 1.65", "Te -1.70 3.84 1.72", "Te 1.70 3.84 1.72", "Mo 1.86 -4.38 -0.03", "Mo -1.86 -4.38 -0.03", "Mo 3.70 -1.22 -0.07", "Mo -3.70 -1.22 -0.07", "Mo 0.00 4.89 -0.10"], "next_states_found": [{"higher_by_eV": {"HSE06": 0.0}, "net_spin_μB": 3, "structure": "One Sn lies 0.07 Å along the normal and 0.19 Å sideways from a site of Mo, with 1 O at 2.20 Å, 5 Te at 2.92 (×4) and 2.95 Å and 2 Mo at 3.35 Å. One O lies 0.95 Å inwards and 0.18 Å sideways from a site of Te, with 2 Mo at 2.06 Å and 1 Sn at 2.20 Å. The two sites are 2.71 Å apart. The Sn and the O are 2.20 Å apart."}, {"higher_by_eV": {"HSE06": 1.4}, "net_spin_μB": 1, "structure": "One Mo lies 0.19 Å from the sheet's middle plane, in a hollow, with 2 Mo at 2.67 Å and 7 Te at 2.70 (×2), 2.72, 2.74, 2.86 and 2.97 (×2) Å. One Sn lies 0.54 Å along the normal and 0.41 Å sideways from a site of Mo, with 1 O at 2.08 Å, 4 Te at 2.82 (×2), 2.84 and 2.90 Å and 1 Mo at 3.25 Å. From it, that site's other neighbours are 1 Te at 3.51 Å. One O lies 0.36 Å inwards and 0.71 Å sideways from a site of Te, with 1 Mo at 1.87 Å and 1 Sn at 2.08 Å. A site of Mo is empty, and around it Te–Te is 3.26, 3.36, 3.57, 3.61, 3.76 and 4.19 Å, against 3.51 and 3.57 Å in the perfect sheet. The sheet bends by 0.3 Å across the cell. The Sn and the O are 2.08 Å apart. Its moments are opposed (a broken-symmetry state), so this isn't a true gap between multiplets."}]}, {"charge": 0, "method": "HSE06", "net_spin_μB": 2, "structure": "One Sn lies 0.05 Å along the normal and 0.23 Å sideways from a site of Mo, with 1 O at 2.20 Å, 5 Te at 2.91 (×4) and 2.99 Å and 2 Mo at 3.35 Å. One O lies 0.97 Å inwards and 0.24 Å sideways from a site of Te, with 2 Mo at 2.04 Å and 1 Sn at 2.20 Å. The two sites are 2.71 Å apart. The Sn and the O are 2.21 Å apart.", "largest_moments_μB": ["Mo 0.68", "Mo 0.66", "Mo 0.49", "Mo 0.40", "Mo -0.35", "Mo 0.29", "Mo -0.12"], "Bader_charges_e": ["Sn +1.10", "O -1.17"], "one_electron_levels_in_the_gap_eV": {"HSE06": ["0.14: up, filled, 69% on Mo, 29% on Te", "1.01: up, empty, 70% on Mo, 28% on Te", "1.28: up, empty, 47% on Te, 39% on Mo, 8% on Sn, 6% on O", "1.39: up, empty, 53% on Mo, 42% on Te", "0.90: down, empty, 66% on Mo, 28% on Te, 5% on Sn", "1.06: down, empty, 65% on Mo, 30% on Te", "1.43: down, empty, 53% on Te, 34% on Mo, 9% on Sn"], "r²SCAN+rVV10 with spin–orbit coupling": ["0.42: empty", "0.51: empty", "0.62: empty", "0.85: empty", "0.96: empty", "0.99: empty"]}, "nearest_atoms": ["Sn -0.01 -1.02 -0.14", "O 0.01 1.02 0.71", "Mo 1.58 1.95 -0.20", "Mo -1.59 1.93 -0.20", "Te 1.85 -2.29 1.70", "Te -1.87 -2.29 1.70", "Te 1.91 -2.38 -1.83", "Te -1.92 -2.38 -1.83", "Te 0.00 1.08 -2.27", "Te 3.34 0.82 1.63", "Te -3.35 0.81 1.64", "Te 1.70 3.82 1.72", "Te -1.71 3.81 1.71", "Mo 1.81 -4.40 -0.02", "Mo -1.82 -4.41 -0.02", "Mo -3.68 -1.27 -0.06", "Mo 3.67 -1.28 -0.06", "Mo 0.00 4.87 -0.11"], "next_states_found": [{"higher_by_eV": {"HSE06": 0.03}, "net_spin_μB": 0, "structure": "One Sn lies 0.05 Å along the normal and 0.21 Å sideways from a site of Mo, with 1 O at 2.20 Å, 5 Te at 2.91 (×4) and 2.99 Å and 2 Mo at 3.36 Å. One O lies 0.97 Å inwards and 0.21 Å sideways from a site of Te, with 2 Mo at 2.05 Å and 1 Sn at 2.20 Å. The two sites are 2.71 Å apart. The Sn and the O are 2.19 Å apart. Its moments are opposed (a broken-symmetry state), so this isn't a true gap between multiplets."}, {"higher_by_eV": {"HSE06": 0.18}, "net_spin_μB": 4, "structure": "One Sn lies 0.06 Å along the normal and 0.19 Å sideways from a site of Mo, with 1 O at 2.25 Å, 5 Te at 2.92 (×4) and 2.96 Å and 2 Mo at 3.39 Å. One O lies 0.95 Å inwards and 0.23 Å sideways from a site of Te, with 2 Mo at 2.04 Å and 1 Sn at 2.25 Å. The two sites are 2.71 Å apart. Of the host's atoms, these have drawn together: Mo–Mo from 3.51 to 3.13 Å. The Sn and the O are 2.24 Å apart."}]}, {"charge": -1, "method": "HSE06", "net_spin_μB": 1, "structure": "One Sn lies 0.21 Å sideways from a site of Mo, with 1 O at 2.21 Å, 5 Te at 2.88 (×2), 2.91 (×2) and 3.01 Å and 2 Mo at 3.35 and 3.39 Å. One O lies 0.96 Å inwards and 0.24 Å sideways from a site of Te, with 2 Mo at 2.02 and 2.06 Å and 1 Sn at 2.21 Å. The two sites are 2.71 Å apart. Of the host's atoms, these have drawn together: Mo–Mo from 3.51 to 3.15 Å. The Sn and the O are 2.21 Å apart.", "largest_moments_μB": ["Mo -0.74", "Mo 0.69", "Mo 0.68", "Mo 0.62", "Mo -0.51", "Mo 0.48", "Mo 0.15"], "Bader_charges_e": ["Sn +1.11", "O -1.17"], "one_electron_levels_in_the_gap_eV": {"HSE06": ["0.08: up, filled, 70% on Mo, 27% on Te", "0.15: up, filled, 69% on Mo, 29% on Te", "1.17: up, empty, 62% on Mo, 32% on Te, 5% on O", "1.39: up, empty, 54% on Te, 33% on Mo, 10% on Sn", "0.01: down, filled, 71% on Te, 25% on Mo", "0.10: down, filled, 71% on Mo, 28% on Te", "0.16: down, filled, 63% on Mo, 32% on Te", "1.18: down, empty, 65% on Mo, 30% on Te", "1.43: down, empty, 52% on Te, 35% on Mo, 9% on Sn"], "r²SCAN+rVV10 with spin–orbit coupling": ["0.04 (×2): filled", "0.12 (×2): filled", "0.63: empty", "0.82: empty", "0.96: empty", "1.01: empty"]}, "charge_correction_eV": 0.64, "nearest_atoms": ["Sn 0.02 -1.03 -0.10", "O -0.02 1.03 0.71", "Mo -1.56 1.97 -0.19", "Mo 1.59 1.94 -0.20", "Te 1.89 -2.26 1.71", "Te -1.89 -2.27 1.71", "Te 1.93 -2.35 -1.82", "Te -1.93 -2.35 -1.81", "Te -0.01 1.07 -2.26", "Te -3.34 0.83 1.61", "Te 3.35 0.83 1.63", "Te -1.70 3.83 1.72", "Te 1.70 3.82 1.70", "Mo 1.87 -4.38 -0.01", "Mo -1.87 -4.38 -0.01", "Mo 3.72 -1.28 -0.06", "Mo -3.72 -1.30 -0.06", "Mo -0.01 4.89 -0.11"], "next_states_found": [{"higher_by_eV": {"HSE06": 0.17}, "net_spin_μB": 3, "structure": "One Sn lies 0.21 Å sideways from a site of Mo, with 1 O at 2.27 Å, 5 Te at 2.89 (×4) and 3.04 Å and 2 Mo at 3.41 Å. One O lies 0.96 Å inwards and 0.31 Å sideways from a site of Te, with 2 Mo at 2.01 Å and 1 Sn at 2.27 Å. The two sites are 2.70 Å apart. Of the host's atoms, these have drawn together: Mo–Mo from 3.51 to 3.12 Å. The Sn and the O are 2.27 Å apart."}]}, {"charge": -2, "method": "HSE06", "net_spin_μB": 0, "structure": "One Sn lies 0.05 Å along the normal and 0.25 Å sideways from a site of Mo, with 1 O at 2.16 Å, 5 Te at 2.91 (×4) and 2.96 Å and 2 Mo at 3.33 Å. One O lies 0.97 Å inwards and 0.22 Å sideways from a site of Te, with 2 Mo at 2.05 Å and 1 Sn at 2.16 Å. The two sites are 2.71 Å apart. Of the host's atoms, these have drawn together: Mo–Mo from 3.51 to 3.16 Å. The Sn and the O are 2.17 Å apart.", "largest_moments_μB": ["Mo -0.76", "Mo 0.76", "Mo 0.74", "Mo -0.74", "Mo -0.47", "Mo 0.47", "Mo 0.14"], "Bader_charges_e": ["Sn +1.16", "O -1.19"], "one_electron_levels_in_the_gap_eV": {"HSE06": ["0.10 (×2): up, filled, 52% on Te, 44% on Mo", "0.16: up, filled, 68% on Mo, 30% on Te", "0.34: up, filled, 61% on Mo, 34% on Te", "1.48: up, empty, 51% on Te, 38% on Mo, 9% on Sn", "0.10 (×2): down, filled, 53% on Te, 43% on Mo", "0.16: down, filled, 68% on Mo, 30% on Te", "0.34: down, filled, 61% on Mo, 34% on Te", "1.48: down, empty, 51% on Te, 38% on Mo, 9% on Sn"], "r²SCAN+rVV10 with spin–orbit coupling": ["0.09 (×2): filled", "0.20 (×2): filled", "0.28 (×2): filled"]}, "charge_correction_eV": 2.6, "nearest_atoms": ["Sn 0.00 -1.00 -0.15", "O 0.00 1.00 0.70", "Mo -1.58 1.94 -0.20", "Mo 1.58 1.93 -0.21", "Te -1.87 -2.27 1.68", "Te 1.87 -2.27 1.68", "Te 1.93 -2.37 -1.82", "Te -1.93 -2.37 -1.82", "Te 0.00 1.05 -2.29", "Te -3.34 0.81 1.62", "Te 3.34 0.81 1.62", "Te 1.70 3.81 1.70", "Te -1.70 3.82 1.71", "Mo -1.87 -4.40 -0.02", "Mo 1.88 -4.40 -0.02", "Mo 3.73 -1.30 -0.07", "Mo -3.73 -1.31 -0.07", "Mo 0.00 4.90 -0.11"], "next_states_found": [{"higher_by_eV": {"HSE06": 0.17}, "net_spin_μB": 2, "structure": "One Sn lies 0.05 Å along the normal and 0.27 Å sideways from a site of Mo, with 1 O at 2.17 Å, 5 Te at 2.89, 2.91 (×3) and 2.97 Å and 2 Mo at 3.33 and 3.35 Å. One O lies 0.97 Å inwards and 0.24 Å sideways from a site of Te, with 2 Mo at 2.05 Å and 1 Sn at 2.17 Å. The two sites are 2.71 Å apart. Of the host's atoms, these have drawn together: Mo–Mo from 3.51 to 3.14 Å. The Sn and the O are 2.17 Å apart. Its moments are opposed (a broken-symmetry state), so this isn't a true gap between multiplets."}, {"higher_by_eV": {"HSE06": 0.24}, "net_spin_μB": 0, "structure": "One Sn lies 0.06 Å along the normal and 0.24 Å sideways from a site of Mo, with 1 O at 2.16 Å, 5 Te at 2.91 (×4) and 2.95 Å and 2 Mo at 3.30 Å. One O lies 0.97 Å inwards and 0.19 Å sideways from a site of Te, with 2 Mo at 2.05 Å and 1 Sn at 2.16 Å. The two sites are 2.70 Å apart. The Sn and the O are 2.16 Å apart."}]}], "lowest_neutral_shapes_of_the_search": [{"method": "r²SCAN+rVV10, roughly, in the small cell", "above_the_lowest_eV": 0.0, "net_spin_μB": 2, "structure": "One Sn lies 0.24 Å sideways from a site of Mo, with 1 O at 2.20 Å, 5 Te at 2.89, 2.92 and 2.96 (×3) Å and 2 Mo at 3.33 and 3.36 Å. One O lies 0.90 Å inwards and 0.23 Å sideways from a site of Te, with 2 Mo at 2.05 and 2.07 Å and 1 Sn at 2.20 Å. The two sites are 2.71 Å apart. Of the host's atoms, these have drawn together: Mo–Mo from 3.54 to 3.18 Å. The Sn and the O are 2.19 Å apart."}, {"method": "r²SCAN+rVV10, roughly, in the small cell", "above_the_lowest_eV": 1.58, "net_spin_μB": 0, "structure": "One Mo lies 0.20 Å from the sheet's middle plane, in a hollow, with 2 Mo at 2.67 and 2.70 Å and 7 Te at 2.70 (×3), 2.75, 2.88, 2.94 and 3.08 Å. One Sn lies 0.62 Å along the normal and 0.47 Å sideways from a site of Mo, with 1 O at 2.04 Å, 4 Te at 2.85 (×2), 2.87 and 2.94 Å and 1 Mo at 3.23 Å. From it, that site's other neighbours are 1 Te at 3.52 Å. One O lies 0.32 Å inwards and 0.75 Å sideways from a site of Te, with 1 Mo at 1.93 Å and 1 Sn at 2.04 Å. A site of Mo is empty, and around it Te–Te is 3.32, 3.42, 3.55, 3.57, 3.78 and 4.19 Å, against 3.54 and 3.59 Å in the perfect sheet. Of the host's atoms, these have drawn together: Mo–Mo from 3.54 to 3.18 Å and Mo–Mo from 3.54 to 3.19 Å. The Sn and the O are 2.03 Å apart."}], "run_times": ["r²SCAN+rVV10 single point in our DFT code (36 atoms): 14 s on 4 vCPUs (AMD EPYC).", "r²SCAN+rVV10 rough relaxations of the search, up to eight in turn, in our DFT code, 22 runs (36 atoms): 56 to 1,809 s each on 4 vCPUs (AMD EPYC 9755).", "relaxations with a learned potential, and not DFT (36 atoms): 9 s on one shared H100.", "r²SCAN+rVV10 single point in our DFT code, 7 runs (108 atoms): 46 to 337 s each on 16 vCPUs (AMD EPYC, AMD EPYC 9755).", "r²SCAN+rVV10 relaxation in our DFT code, 16 runs (108 atoms): 234 to 2,053 s each on 16 vCPUs (AMD EPYC 9755, Intel Xeon 6975P-C).", "HSE06 single point in our DFT code (108 atoms): 408 s on 16 vCPUs (AMD EPYC).", "HSE06 relaxation in our DFT code, 18 runs (108 atoms): 18 to 195 s each on one H100.", "HSE06 search for a lower electronic state in our DFT code, 5 runs (108 atoms): 82 to 759 s each on one H100.", "r²SCAN+rVV10 search for a lower electronic state in our DFT code, 5 runs (108 atoms): 905 to 3,895 s each on 16 vCPUs (AMD EPYC 9755, Intel Xeon 6975P-C).", "r²SCAN+rVV10 search for a lower electronic state in our DFT code, in which at least one calculation stopped for want of memory, 2 runs (108 atoms): 570 to 738 s each on 16 vCPUs (AMD EPYC 9755).", "r²SCAN+rVV10 search for a lower electronic state in our DFT code, 2 runs (108 atoms): 99 to 101 s each on one H100.", "screened hybrid single point in our DFT code (108 atoms): 43 s on one H200.", "screened hybrid single point with a search for a lower electronic state in our DFT code, 5 runs (108 atoms): 201 to 234 s each on one H100.", "rev-vdW-DF2 single point in our DFT code (108 atoms): 52 s on 16 vCPUs (AMD EPYC).", "rev-vdW-DF2 relaxation with a search for a lower electronic state in our DFT code, 5 runs (108 atoms): 631 to 943 s each on 16 vCPUs (AMD EPYC 9755).", "r²SCAN+rVV10 spin–orbit single point in our DFT code (108 atoms): 17 s on one H100.", "r²SCAN+rVV10 spin–orbit single point with a search for a lower electronic state in our DFT code, 5 runs (108 atoms): 71 to 112 s each on one H100."]}